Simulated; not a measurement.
{"formula": "W3MoTe2Se6", "space_group": "P-6m2", "property": "relaxed structure and formation energy", "method": {"name": "r²SCAN+rVV10", "program": "our DFT code", "known_error": "On layered crystals in our tests, it missed measured formation enthalpies by 0.08 eV per atom and volumes by 1.9% on average. Its competing phases and elements may have used any of our builds. Put on one zero, their energies agreed within 0.13 meV per atom in nine of ten, but about one magnetic run in fifty ended in another state."}, "notes": ["A learned potential took the relaxation's first steps, and DFT finished it. No distortion of lower symmetry was looked for, except any that an order of spins or orbitals brings, so the crystal may be unstable against one.", "The values with spin–orbit coupling rest on a further run, with no atom moved. All the others leave it out. In our tests on six compounds, our DFT code and VASP differed by 0.01 eV per atom on average in the coupling's effect on the formation energy.", "The hull is built from a list of measured and predicted phases of these elements, in the same method. Most of those were relaxed by a learned potential and then loosely by DFT, which in a few left the potential's cell as it was.", "In our tests the cohesive energies of 22 transition metals missed by 0.4 eV per atom on average, and a compound carries its elements' errors in proportion.", "A label such as W1 counts that element's sites, in the structure's order.", "The formation energy is relative to bcc W, bcc Mo, trigonal Te and trigonal Se.", "Without spin–orbit coupling, a narrow gap in r²SCAN+rVV10 of a compound of Sb, Te, Hg or Tl can be too wide as well as too narrow."], "caution": "Some of these results are doubtful; see the notes after them.", "structure": {"cell": {"a": 3.354, "c": 26.874}, "sites": [["W", "1a", 0, 0, 0], ["W", "2h", "1/3", "2/3", 0.2429], ["Mo", "1b", 0, 0, 0.5], ["Te", "2h", "1/3", "2/3", 0.4305], ["Se", "2g", 0, 0, 0.1816], ["Se", "2g", 0, 0, 0.3042], ["Se", "2h", "1/3", "2/3", 0.0613]], "relaxed_in": "r²SCAN+rVV10", "before_relaxation": {"source": "a calculated one from the Alexandria database", "space_group": "P-6m2", "cell": {"a": 3.375, "c": 28.865}, "sites": [["W", "1a", 0, 0, 0], ["W", "2h", "1/3", "2/3", 0.2445], ["Mo", "1b", 0, 0, 0.5], ["Te", "2h", "1/3", "2/3", 0.4348], ["Se", "2g", 0, 0, 0.1869], ["Se", "2g", 0, 0, 0.3021], ["Se", "2h", "1/3", "2/3", 0.0576]]}}, "values": {"formation_energy_eV_per_atom": -0.512, "energy_above_hull_meV_per_atom": 26, "cohesive_energy_eV_per_atom": 4.88, "band_gap_eV": 0.83, "gap_is_direct": false, "least_direct_gap_eV": 1.02, "density_g_per_cm3": 8.73, "volume_Å3_per_atom": 21.82, "magnetic_order": "none", "formation_energy_with_spin_orbit_eV_per_atom": -0.491, "band_gap_with_spin_orbit_eV": 0.8, "least_direct_gap_with_spin_orbit_eV": 0.88, "dimensions_of_bonding": 2, "is_polar": false, "nearest_neighbours_Å": {"W–Se": 2.54, "Mo–Te": 2.69}, "neighbours": {"W1 and W2": "6 Se at 2.54 Å and 6 W at 3.35 Å [WSe₆ trigonal prism]", "Mo": "6 Te at 2.69 Å and 6 Mo at 3.35 Å [MoTe₆ trigonal prism]", "Te": "3 Mo at 2.69 Å", "Se1, Se2 and Se3": "3 W at 2.54 Å"}, "lowest_mixture_of_other_formulas": [{"formula": "WSe2", "space_group": "P6_3/mmc", "share_of_atoms": 0.75, "formation_energy_eV_per_atom": -0.614, "structure_is_from": "the Materials Project"}, {"formula": "MoTe2", "space_group": "P6_3/mmc", "share_of_atoms": 0.25, "formation_energy_eV_per_atom": -0.306, "structure_is_from": "the Materials Project"}], "energy_above_that_mixture_meV_per_atom": 26}, "notes_on_the_results": {"notes": ["Through its 6 Se, each W shares edges with 6 W. Through its 6 Te, Mo shares edges with 6 Mo.", "The strongest bonds, judged by their lengths, form layers, and the shortest contact between those is Se–Se at 3.77 Å.", "Learned potentials relaxed some other structures of this formula and put them higher, and DFT didn't calculate them, so one may still be lower.", "No moments survive from a start with parallel spins.", "The band gap is indirect, from M to a point near k = (0.19, 0.19, 0). The least direct gap lies at K. Here k is in the reciprocal axes of the conventional cell."]}, "run_times": {"relaxation_and_ground_state": ["The learned potential PET-MAD, first guess at the structure, which DFT may not use (12 atoms): 12 s on 4 vCPUs (AMD EPYC).", "Our DFT code, r²SCAN+rVV10 single point, 2 runs (12 atoms): 13 s (64 k-points) and 24 s (49 k-points, spin-polarised) on 4 vCPUs (AMD EPYC).", "Our DFT code, r²SCAN+rVV10 relaxation, 2 runs (12 atoms, 49 k-points): 18 s (2 steps) and 30 s (7 steps) on 4 vCPUs (AMD EPYC).", "Our DFT code, r²SCAN+rVV10 relaxation (12 atoms, 242 k-points, 2 steps): 11 s on 16 vCPUs (AMD EPYC).", "Our DFT code, r²SCAN+rVV10 single point with band energies (12 atoms, 162 k-points, bands at 66 k-points): 18 s on 16 vCPUs (AMD EPYC).", "Our DFT code, r²SCAN+rVV10 single point with band energies (12 atoms, 162 k-points, bands at 24 k-points): 30 s on 4 vCPUs (AMD EPYC).", "Our DFT code, r²SCAN+rVV10+SOC single point with band energies (12 atoms, 64 k-points, bands at 9 k-points): 22 s on 16 vCPUs (AMD EPYC).", "Together these used 22 vCPU-minutes."]}}